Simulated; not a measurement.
{"formula": "RbK3Pa2Se6", "space_group": "C2/m", "property": "effective masses", "method": {"name": "r²SCAN+rVV10 without spin–orbit coupling or phonons, as the bare bands' conductivity masses, averaged over each edge's carriers at 300 K", "program": "The DFT code and BoltzTraP2 26.3.1"}, "notes": ["A carrier's mass is the harmonic mean over directions.", "The distance to the next band is the least at one k-point, among the states within 0.1 eV of the edge.", "The masses are averaged over magnetic domains.", "The moments are held in their order, which a real crystal may have lost at 300 K. Another order, even of nearly the same energy, can halve or double a heavy mass.", "Values are capped at 50 mₑ. A heavier mass is only rough, and the interpolation's noise can make it far too light.", "In reality an actinide's 5f bands are much changed by spin–orbit coupling and by correlation, which are left out, so the figures for any edge that is made of them are only a rough guide.", "The remaining notes are on the crystal's structure and ground state.", "Few compounds of Pa have been made, so a missing competing phase is likelier than usual.", "A partly filled 5f shell has several states in r²SCAN, and a calculation can end in one that is up to 0.1 eV per atom above the lowest, with another gap and another ranking of the magnetic orders.", "r²SCAN puts the filled 5f levels of protactinium too high and the empty ones too low, so the real gap may be much wider than r²SCAN's.", "With spin–orbit coupling a gap in r²SCAN+rVV10 is usually too narrow, so it needn't be nearer the real one than the gap without.", "r²SCAN+rVV10 can choose the wrong magnetic order, or give one to a crystal that really has none."], "caution": "Some of these results are doubtful; see the notes after them.", "values": {"electron_mass_mₑ": 16, "electron_masses_by_direction_mₑ": {"along b": 6.8, "along c": 27, "normal to the bc plane": "over 50"}, "electron_density_of_states_mass_mₑ": 9.3, "effective_density_of_conduction_states_at_300_K_per_cm3": 7.1e+20, "distance_to_the_next_conduction_band_of_its_spin_eV": 0.06, "hole_mass_mₑ": "over 50", "hole_masses_by_direction_mₑ": {"along b": "over 50", "at 28° from the normal to the ab plane": "over 50", "at 6° from [10−1]": "over 50"}, "hole_density_of_states_mass_mₑ": 20, "effective_density_of_valence_states_at_300_K_per_cm3": 2.3e+21, "distance_to_the_next_valence_band_of_its_spin_eV": 0.06}, "structure": {"cell": {"a": 19.578, "b": 4.349, "c": 9.291, "beta": 103.81}, "sites": [["Rb", "2a", 0, 0, 0], ["K", "2c", 0, 0, 0.5], ["K", "4i", 0.3461, 0, 0.1658], ["Pa", "4i", 0.333, 0, 0.6662], ["Se", "4i", 0.1774, 0, 0.1343], ["Se", "4i", 0.1772, 0, 0.5564], ["Se", "4i", 0.4753, 0, 0.7271]], "relaxed_in": "r²SCAN+rVV10", "starting_structure": "a calculated one from the Alexandria database"}, "ground_state": {"method": "r²SCAN+rVV10", "program": "dft", "energy_above_hull_meV_per_atom": 49, "magnetic_order": "antiferromagnetic"}, "notes_on_the_results": {"notes": ["Electrons: 6.84 mₑ along b, 26.8 along c and 560 normal to the bc plane, with a harmonic mean of 16.2. Their density-of-states mass, with all bands and valleys, is 9.29 mₑ. At the edge's own wavevector, the next band of its spin lies 0.11 eV higher. Among the states within 0.1 eV of the edge, that vertical distance falls to about 0.06 eV.", "Holes: 490 mₑ along b, 1000 at 28° from the normal to the ab plane and 4300 at 6° from [10−1], with a harmonic mean of 920. Their density-of-states mass, with all bands and valleys, is 20.1 mₑ. At the edge's own wavevector, the next band of its spin lies 0.07 eV lower. Among the states within 0.1 eV of the edge, that vertical distance falls to about 0.06 eV.", "The gap of these bands, 0.75 eV, is well under HSE06's, 2.20, so their edges may be other states than the real ones, or have other shapes.", "The magnetic cell is twice as large as the crystal's primitive cell. That folds the bands, so the next band can be the same one, brought from another wavevector.", "The remaining notes are on the crystal's structure and ground state.", "The ground state's moments on protactinium are the spins alone, without the orbital moments that spin–orbit coupling brings. The real moments on protactinium, and their order, may be quite different, or they may vanish.", "The ground state's band edges weren't searched for again with spin–orbit coupling, so its gap with that may be too wide."], "on_the_method": {"known_error": "We have no test on magnets or on bands as narrow as its electrons' and holes', whose masses depend strongly on the functional, and whose real carriers often hop as small polarons."}}, "run_times": {"this_property": ["r²SCAN+rVV10 single point with band energies, 5 runs (24 atoms, 60 k-points, spin-polarised): from 1.9 min (bands at 38 k-points) to 11 min (bands at 320 k-points) on 16 vCPUs (Intel Xeon), summing to 26 min.", "BoltzTraP2, band interpolation and Boltzmann transport (24 atoms, 20 bands, 209 irreducible k-points): 5 s on 4 vCPUs (Intel Xeon).", "Together these used 7.0 vCPU-hours."]}}